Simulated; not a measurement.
{"formula": "KAgCeF6", "space_group": "P-3", "property": "relaxed structure and formation energy", "method": {"name": "r²SCAN", "program": "dft", "known_error": "On oxides and halides in our tests, it missed measured formation enthalpies by 0.07 eV per atom and volumes by 1% on average. Its competing phases and elements may have used any of our builds. Put on one zero, their energies agreed within 0.13 meV per atom in nine of ten, but about one magnetic run in fifty ended in another state."}, "notes": ["A learned potential took the relaxation's first steps, and DFT finished it. No distortion of lower symmetry was looked for, except any that an order of spins or orbitals brings, so the crystal may be unstable against one.", "The hull is built from a list of measured and predicted phases of these elements, in the same method. Most of those were relaxed by a learned potential and then loosely by DFT, which in a few left the potential's cell as it was.", "In our tests the cohesive energies of 22 transition metals missed by 0.4 eV per atom on average, and a compound carries its elements' errors in proportion.", "A label such as F1 counts that element's sites, in the structure's order.", "The formation energy is relative to bcc K, fcc Ag, fcc Ce and F₂ molecules.", "Our list of phases has no other structure of this formula, so none was compared.", "r²SCAN puts Cu's and Ag's filled d levels too high, so such a compound's gap is typically 1 to 2 eV too narrow, and can close."], "values": {"formation_energy_eV_per_atom": -3.227, "energy_above_hull_meV_per_atom": 0, "cohesive_energy_eV_per_atom": 4.67, "band_gap_eV": 0.91, "gap_is_direct": true, "least_direct_gap_eV": 0.91, "density_g_per_cm3": 4.97, "volume_Å3_per_atom": 14.88, "magnetic_order": "none", "dimensions_of_bonding": 3, "is_polar": false, "nearest_neighbours_Å": {"Ce–F": 2.21, "Ag–F": 2.4, "K–F": 2.73}, "neighbours": {"K": "9 F (3 at 2.73, 3 at 2.76 and 3 at 2.77 Å)", "Ag": "6 F (3 at 2.40 and 3 at 2.45 Å) and 1 Ag at 3.02 Å", "Ce": "9 F (3 at 2.21, 3 at 2.32 and 3 at 2.48 Å)", "F1": "2 Ce at 2.32 and 2.48 Å, 1 Ag at 2.45 Å and 1 K at 2.77 Å", "F2": "1 Ce at 2.21 Å, 1 Ag at 2.40 Å and 2 K at 2.73 and 2.76 Å"}, "shortest_distances_of_other_pairs_Å": {"Ag–Ce": 3.73, "K–Ce": 3.76, "K–Ag": 3.95}, "lowest_mixture_of_other_formulas": [{"formula": "K7Ce6F31", "space_group": "R3", "share_of_atoms": 0.698, "formation_energy_eV_per_atom": -3.779, "structure_is_by_analogy": true}, {"formula": "AgF", "space_group": "P6_3/mmc", "share_of_atoms": 0.185, "formation_energy_eV_per_atom": -1.159, "structure_is_from": "our own calculations"}, {"formula": "Ce6Ag7F31", "space_group": "R-3", "share_of_atoms": 0.116, "formation_energy_eV_per_atom": -3.12, "structure_is_by_analogy": true}], "energy_above_that_mixture_meV_per_atom": -10}, "structure": {"cell": {"a": 6.379, "c": 7.599}, "sites": [["K", "2d", "1/3", "2/3", 0.112], ["Ag", "2c", 0, 0, 0.3011], ["Ce", "2d", "1/3", "2/3", 0.6172], ["F", "6g", 0.0835, 0.3982, 0.4038], ["F", "6g", 0.1121, 0.3922, 0.8168]], "relaxed_in": "r²SCAN", "before_relaxation": {"source": "a guess, made by putting other elements into another crystal's structure, and relaxing or resizing it with learned potentials", "space_group": "P-3", "cell": {"a": 6.342, "c": 7.665}, "sites": [["K", "2d", "1/3", "2/3", 0.1105], ["Ag", "2c", 0, 0, 0.3037], ["Ce", "2d", "1/3", "2/3", 0.6178], ["F", "6g", 0.0811, 0.3974, 0.4038], ["F", "6g", 0.1112, 0.3929, 0.8169]]}}, "notes_on_the_results": {"notes": ["Through its 6 F, Ag shares edges with 3 Ce, and corners with 3 Ce. Through its 9 F, Ce shares edges with 3 Ag and 3 Ce, and corners with 3 Ag. That count leaves out K.", "The AgF in the mixture lies 20 meV per atom below a measured form, which is in space group Fm-3m (COD 9008598).", "The relaxed crystal is itself among the listed phases, one built by analogy with a form of KNaThF₆.", "No lower state came from starting with parallel or opposed spins.", "The band gap is direct, at Γ."]}, "run_times": {"relaxation_and_ground_state": ["The learned potential PET-MAD, first guess at the structure, which DFT may not use (18 atoms): 21 s on 4 vCPUs (AMD EPYC).", "r²SCAN single point, 3 runs (18 atoms): from 9 s (81 k-points, light settings) to 22 s (144 k-points) on 4 vCPUs (Intel Xeon), summing to 46 s.", "r²SCAN single point (18 atoms, 81 k-points, spin-polarised, light settings): 16 s on 16 vCPUs (Intel Xeon).", "r²SCAN relaxation (18 atoms, 81 k-points, 6 steps): 10 s on 16 vCPUs (AMD EPYC).", "r²SCAN single point with band energies (18 atoms, 100 k-points, bands at 104 k-points): 13 s on 16 vCPUs (AMD EPYC).", "r²SCAN single point with band energies (18 atoms, 100 k-points, bands at 18 k-points): 21 s on 4 vCPUs (Intel Xeon).", "Together these used 16 vCPU-minutes."]}}